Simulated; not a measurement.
{"material": "Mo2IrB2", "space_group": "Pnnm (58)", "method": "Plane-wave PAW DFT in our DFT code, on a perfect, fully ordered crystal, which may really be disordered, or stable only at another pressure or temperature. The main method, r²SCAN, relaxed it at 0 K within its space group, and searched its primitive cell for a lower electronic or magnetic state. Its Fermi surface is in r²SCAN, PBEsol, LAK (the meta-GGA of Lebeda, Aschebrock and Kümmel), HSE06 and r²SCAN with spin–orbit coupling, all from that structure and any moments, with no further search. Spin–orbit coupling is left out unless it's named. The interpolated bands were cut into sheets at a row of energies, for a thermal mean at 295 K, and Chambers's formula was summed over the electrons' semiclassical orbits on them, without magnetic breakdown. Except in any section on phonons, the scattering isn't calculated. Every state is assumed to have either the same mean free path λ or the same relaxation time, whose size then cancels from the weak-field Hall coefficient. In r²SCAN, PBEsol, LAK, HSE06 and r²SCAN with spin–orbit coupling the sheets are the program's coarser ones, since the run with the usual ones failed. The Hall tensors for assumed scattering in r²SCAN, PBEsol, LAK, HSE06 and r²SCAN with spin–orbit coupling, at 295 K, and any bands' parts of them, come instead from further runs, in which our own code summed the weak-field limit of Chambers's formula over the sheets' triangles, with no orbits. Those sheets were cut at the usual accuracy, though in LAK, HSE06 and r²SCAN with spin–orbit coupling without the program's optional refinement.", "definitions": "The Hall tensor R is that of E = (R B) × J, and is negative for electrons. Its mean is a third of its trace. The Hall density is 1/|eR|, from that mean, and counts the carriers only for a single round pocket. ρλ is the resistivity times an equal path, and its mean is that of the mean conductivity. The Hall mobility is the size of the mean R over the mean resistivity, so in an anisotropic metal it mixes directions. It's left out where the anisotropy is extreme, or puts it above the mobility for every choice of axes. The ballistic conductance is per area of the named plane. x lies along a, y in the plane of a and b, and z at right angles to both.", "tests": "Our tests, as shares of a Hall tensor's largest component (or of 0.5e-10 m³/C, if that is more), for assumed scattering: in the main method, finer meshes and sheets moved about 4,000 metals' tensors at 0 K by a median 0.3%, about one in 100 by over 10%, and the worst by 56%. Our own sum over the triangles stands in for the orbits where the usual sheets failed, where ρλ differs over tenfold between directions, or where the tensors at 0 and 295 K lie very far apart. In PBEsol, VASP with BoltzTraP2 repeated 131 cells of up to 8 atoms within a median 2.5% for equal paths and 5% for equal times, though a tenth were over about 20% off, and the worst 73%. The finer settings moved the mean transverse magnetoresistance at 100 T nm by a median 0.3% of itself and up to 20%, where it's over 0.001%. HSE06's k-mesh is twice as coarse as the others', and neither it nor the phonons' meshes were tested.", "lab_check": "Our Hall coefficients missed their lab check, which was fixed beforehand for equal paths. In 15 nonmagnetic compounds at room temperature, two of them silicides and none an aluminide, the main method's differed from the measured ones by a median 59%, with one sign wrong, and 5 of 14 elements' signs were wrong too. For equal times the compounds' differed by 57%, with no sign wrong. With the phonons' own scattering they differed by 39%, with no sign wrong, in the 14 that gave a value. Most of the measurements are of films or were read off figures, and three doubtful ones were left out. Other studies of three of our worst misses, which we looked for only afterwards, differ from those used by up to tenfold and lie nearer to ours, so these figures may overstate our errors up to twofold.", "series": ["Crystals in Pnnm with 4+4 B, 4+4 Mo and 4 X in the primitive cell: Hall coefficients"], "doubts": ["Some of these results are doubtful; see the notes after them."], "with_the_phonons'_scattering": "Its phonons weren't calculated, so its stability is unchecked too.", "Hall_coefficient_at_295_K_for_assumed_scattering_1e-10_m3_C": {"r²SCAN": {"equal_mean_free_paths": {"field along a": -2.54, "field along b": -0.869, "field along c": 3.66, "mean": 0.084}, "equal_relaxation_times": {"field along a": -2.76, "field along b": -5.41, "field along c": 2.56, "mean": -1.87}}, "PBEsol": {"equal_mean_free_paths": {"field along a": -2.53, "field along b": -1.4, "field along c": 3.32, "mean": -0.2}, "equal_relaxation_times": {"field along a": -2.56, "field along b": -5.59, "field along c": 2.3, "mean": -1.95}}, "LAK": {"equal_mean_free_paths": {"field along a": -2.37, "field along b": -0.982, "field along c": 3.98, "mean": 0.21}, "equal_relaxation_times": {"field along a": -2.8, "field along b": -5.54, "field along c": 2.88, "mean": -1.82}}, "HSE06": {"equal_mean_free_paths": {"field along a": -2.98, "field along b": 0.464, "field along c": 3.14, "mean": 0.208}, "equal_relaxation_times": {"field along a": -3.28, "field along b": -4.95, "field along c": 2.24, "mean": -2.0}}, "r²SCAN with spin–orbit coupling": {"equal_mean_free_paths": {"field along a": -2.71, "field along b": -5.9, "field along c": 3.35, "mean": -1.75}, "equal_relaxation_times": {"field along a": -3.91, "field along b": -10.3, "field along c": 1.28, "mean": -4.32}}}, "its_mean_for_equal_paths": {"sign": "The methods disagree on its sign.", "range_across_methods_1e-10_m3_C": 1.96, "as_percent_of_their_mean_size": 400.0, "equal_times_give_the_opposite_sign_in": ["r²SCAN", "LAK", "HSE06"]}, "from_that_mean": {"r²SCAN with spin–orbit coupling": {"sign": "as of electrons", "Hall_density_1e22_per_cm3": 3.57, "Hall_density_per_atom": 0.399, "Hall_mobility_for_each_nm_of_path_cm2_V_s": 1.02}}, "by_band_in_r²SCAN_for_equal_paths": {"about": "The bands near the Fermi level, upwards in energy, but for those with next to no part. Two that a screw axis sticks together on a face of the zone count as one.", "bands": [{"percent_of_the_conductivity": 0.0, "part_of_the_mean_Hall_coefficient_1e-10_m3_C": 0.012}, {"percent_of_the_conductivity": 51.6, "part_of_the_mean_Hall_coefficient_1e-10_m3_C": 1.51}, {"percent_of_the_conductivity": 48.0, "part_of_the_mean_Hall_coefficient_1e-10_m3_C": -1.15}, {"percent_of_the_conductivity": 0.3, "part_of_the_mean_Hall_coefficient_1e-10_m3_C": -0.287}]}, "magnetoresistance": {"about": "The rise of the resistivity in a field, in % and to no finer than 0.001, for equal paths. It depends only on the field times the path. A mean is over fields and currents along x, y and z. These values have no lab check.", "transverse_mean": {"r²SCAN": {"100 T nm": 2.8, "1000 T nm": 54.0}, "PBEsol": {"100 T nm": 2.9, "1000 T nm": 55.0}, "LAK": {"100 T nm": 2.8, "1000 T nm": 53.0}, "HSE06": {"100 T nm": 2.5, "1000 T nm": 50.0}, "r²SCAN with spin–orbit coupling": {"100 T nm": 3.8, "1000 T nm": 74.0}}, "longitudinal_mean": {"r²SCAN": {"100 T nm": 1.1, "1000 T nm": 19.0}, "PBEsol": {"100 T nm": 1.1, "1000 T nm": 19.0}, "LAK": {"100 T nm": 1.1, "1000 T nm": 19.0}, "HSE06": {"100 T nm": 1.0, "1000 T nm": 16.0}, "r²SCAN with spin–orbit coupling": {"100 T nm": 0.93, "1000 T nm": 16.0}}, "in_r²SCAN_at_100_T_nm": {"field along x": {"current along x": 1.4, "current along y": 3.1, "current along z": 2.8}, "field along y": {"current along x": 3.6, "current along y": 0.83, "current along z": 3.0}, "field along z": {"current along x": 2.5, "current along y": 2.0, "current along z": 1.1}}}, "Fermi_surface": {"r²SCAN": {"rho_lambda_1e-16_ohm_m2": {"along a": 18.8, "along b": 11.4, "along c": 16.9, "mean": 15.0}, "mean_speed_1e5_m_s": 3.55, "ballistic_conductance_1e15_S_m2": {"(001)": 0.463, "(100)": 0.425, "(010)": 0.579, "(110)": 0.516, "(101)": 0.456, "(011)": 0.484, "(111)": 0.473}}, "PBEsol": {"rho_lambda_1e-16_ohm_m2": {"along a": 18.7, "along b": 11.1, "along c": 17.1, "mean": 14.8}, "mean_speed_1e5_m_s": 3.36, "ballistic_conductance_1e15_S_m2": {"(001)": 0.461, "(100)": 0.427, "(010)": 0.591, "(110)": 0.524, "(101)": 0.453, "(011)": 0.484, "(111)": 0.473}}, "LAK": {"rho_lambda_1e-16_ohm_m2": {"along a": 18.9, "along b": 11.6, "along c": 16.3, "mean": 15.0}, "mean_speed_1e5_m_s": 3.63, "ballistic_conductance_1e15_S_m2": {"(001)": 0.473, "(100)": 0.423, "(010)": 0.574, "(110)": 0.513, "(101)": 0.465, "(011)": 0.492, "(111)": 0.48}}, "HSE06": {"rho_lambda_1e-16_ohm_m2": {"along a": 19.9, "along b": 11.5, "along c": 18.5, "mean": 15.7}, "mean_speed_1e5_m_s": 4.27, "ballistic_conductance_1e15_S_m2": {"(001)": 0.425, "(100)": 0.401, "(010)": 0.566, "(110)": 0.496, "(101)": 0.425, "(011)": 0.451, "(111)": 0.444}}, "r²SCAN with spin–orbit coupling": {"rho_lambda_1e-16_ohm_m2": {"along a": 24.8, "along b": 13.2, "along c": 17.3, "mean": 17.2}, "mean_speed_1e5_m_s": 3.12, "ballistic_conductance_1e15_S_m2": {"(001)": 0.431, "(100)": 0.341, "(010)": 0.502, "(110)": 0.43, "(101)": 0.419, "(011)": 0.445, "(111)": 0.429}}}, "at_0_K": {"Hall_coefficient_1e-10_m3_C": {"r²SCAN": {"equal_mean_free_paths": {"field along a": -3.26, "field along b": 0.376, "field along c": 3.9, "mean": 0.339}, "equal_relaxation_times": {"field along a": -3.0, "field along b": -4.36, "field along c": 2.55, "mean": -1.6}}}, "largest_change_of_a_component_with_finer_meshes_and_sheets_in_r²SCAN": {"equal_mean_free_paths": {"1e-10_m3_C": 0.005, "percent_of_the_largest_component": 0.1}, "equal_relaxation_times": {"1e-10_m3_C": 0.009, "percent_of_the_largest_component": 0.2}}}, "copper_calculated_likewise": {"Hall_coefficient_at_295_K_1e-10_m3_C": {"with_the_phonons'_scattering": {"r²SCAN": -0.399, "PBEsol": -0.389, "RPBE": -0.477}, "equal_mean_free_paths": {"r²SCAN": -0.357, "PBEsol": -0.358, "LAK": -0.35, "HSE06": -0.375}, "equal_relaxation_times": {"r²SCAN": -0.452, "PBEsol": -0.453, "LAK": -0.444, "HSE06": -0.472}}, "transverse_magnetoresistance_at_100_T_nm_percent": {"r²SCAN": 0.027, "PBEsol": 0.027, "LAK": 0.027, "HSE06": 0.028}}, "structure_in_r²SCAN": {"conventional_cell": {"lengths_A": [7.3535, 9.3983, 3.2389], "angles_deg": [90.0, 90.0, 90.0]}, "primitive_vectors_A": [[7.3535, 0.0, 0.0], [0.0, 9.3983, 0.0], [0.0, 0.0, 3.2389]], "fractional_sites": [["Mo", 0.0717, 0.1382, 0.0], ["Mo", 0.9283, 0.8618, 0.0], ["Mo", 0.4283, 0.6382, 0.5], ["Mo", 0.5717, 0.3618, 0.5], ["Mo", 0.3108, 0.8686, 0.0], ["Mo", 0.6892, 0.1314, 0.0], ["Mo", 0.1892, 0.3686, 0.5], ["Mo", 0.8108, 0.6314, 0.5], ["Ir", 0.1215, 0.6107, 0.0], ["Ir", 0.8785, 0.3893, 0.0], ["Ir", 0.3785, 0.1107, 0.5], ["Ir", 0.6215, 0.8893, 0.5], ["B", 0.376, 0.2619, 0.0], ["B", 0.624, 0.7381, 0.0], ["B", 0.124, 0.7619, 0.5], ["B", 0.876, 0.2381, 0.5], ["B", 0.383, 0.4598, 0.0], ["B", 0.617, 0.5402, 0.0], ["B", 0.117, 0.9598, 0.5], ["B", 0.883, 0.0402, 0.5]]}, "notes_on_the_results": {"doubts": ["In HSE06 the program warned of a possible lower state, with a gap or unpaired spins, though true metals can get that warning too. None was searched for.", "The mean Hall coefficient's sign depends on the scattering: r²SCAN's for equal paths is the opposite of that for equal times, and so may be wrong.", "In r²SCAN its bands' parts of the mean Hall coefficient for equal paths nearly cancel, so unequal scattering could change even its sign."]}, "run_times": ["r²SCAN relaxation of the crystal, with a search for lower electronic states, in our DFT code (20 atoms): 352 s on 32 vCPUs (AMD EPYC).", "r²SCAN Fermi sheets at 295 K, with their orbits in a magnetic field, in our DFT code, in which at least one calculation stopped for want of memory: 148 s on 16 vCPUs (AMD EPYC 9R45).", "r²SCAN Fermi sheets at 295 K, with their orbits in a magnetic field, in our DFT code (20 atoms): 149 s on 16 vCPUs (Intel Xeon).", "r²SCAN Fermi sheets at 0 K, with their orbits in a magnetic field, in our DFT code, 2 runs (20 atoms): 153 to 189 s each on 16 vCPUs (Intel Xeon).", "PBEsol Fermi sheets at 295 K, with their orbits in a magnetic field, in our DFT code, in which at least one calculation stopped for want of memory: 178 s on 16 vCPUs (AMD EPYC).", "PBEsol Fermi sheets at 295 K, with their orbits in a magnetic field, in our DFT code (20 atoms): 100 s on 16 vCPUs (Intel Xeon).", "LAK Fermi sheets at 295 K, with their orbits in a magnetic field, in our DFT code, in which at least one calculation stopped for want of memory: 240 s on 16 vCPUs (AMD EPYC).", "LAK Fermi sheets at 295 K, with their orbits in a magnetic field, in our DFT code (20 atoms): 72 s on 16 vCPUs (AMD EPYC).", "HSE06 Fermi sheets at 295 K, with their orbits in a magnetic field, in our DFT code, in which at least one calculation stopped for want of memory: 338 s on 16 vCPUs (Intel Xeon).", "HSE06 Fermi sheets at 295 K, with their orbits in a magnetic field, in our DFT code (20 atoms): 177 s on 16 vCPUs (Intel Xeon).", "r²SCAN with spin–orbit coupling Fermi sheets at 295 K, with their orbits in a magnetic field, in our DFT code, in which at least one calculation stopped for want of memory: 1,712 s on 16 vCPUs (Intel Xeon).", "r²SCAN with spin–orbit coupling Fermi sheets at 295 K, with their orbits in a magnetic field, in our DFT code (20 atoms): 197 s on 16 vCPUs (AMD EPYC).", "r²SCAN Fermi sheets at 295 K, for the sum over their triangles, in our DFT code (20 atoms): 1,041 s on 16 vCPUs (Intel Xeon).", "PBEsol Fermi sheets at 295 K, for the sum over their triangles, in our DFT code, 2 runs (20 atoms): 119 to 377 s each on 16 vCPUs (AMD EPYC).", "LAK Fermi sheets at 295 K, for the sum over their triangles, in our DFT code (20 atoms): 93 s on 16 vCPUs (AMD EPYC).", "HSE06 Fermi sheets at 295 K, for the sum over their triangles, in our DFT code (20 atoms): 222 s on 16 vCPUs (Intel Xeon).", "r²SCAN with spin–orbit coupling Fermi sheets at 295 K, for the sum over their triangles, in our DFT code, in which at least one calculation stopped for want of memory: 253 s on 16 vCPUs (AMD EPYC).", "r²SCAN with spin–orbit coupling Fermi sheets at 295 K, for the sum over their triangles, in our DFT code (20 atoms): 291 s on 32 vCPUs (AMD EPYC)."]}